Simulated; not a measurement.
{"formula": "VNi5Ga4", "space_group": "P4/mmm", "property": "electric field gradients and quadrupole couplings", "method": {"name": "r²SCAN", "program": "our DFT code", "known_error": "In our tests on 74 crystals, none a known magnet or with a U, 83 quadrupole couplings lay typically 10% from the measured ones, but small ones can be far off, and in four salts with nearly degenerate d orbitals Fe's Mössbauer splittings were mostly 1.6 to 3 times too large."}, "notes": ["The gradients are for atoms at rest. Vzz is the tensor's principal value of largest size. A coupling is the size of eQVzz/h, for the isotope's tabulated quadrupole moment Q (Stone, IAEA, INDC(NDS)-0833, 2021). A site's number counts its element's sites in the structure's order.", "The gradients are those of the magnetic state, whose order, uneven filling of the orbitals or slight distortion can give a site a gradient or an asymmetry that the structure's symmetry forbids. Where it makes a site's atoms differ, the largest is given. An NQR line leaves out the hyperfine field of that order, which would split it.", "The remaining notes are on the crystal's structure and ground state.", "r²SCAN can give a metal moments that are too large, or that the real one lacks, and can choose the wrong order."], "caution": "Some of these results are doubtful; see the notes after them.", "structure": {"cell": {"a": 2.806, "c": 15.2}, "sites": [["V", "1a", 0, 0, 0], ["Ni", "1d", 0.5, 0.5, 0.5], ["Ni", "2h", 0.5, 0.5, 0.1052], ["Ni", "2h", 0.5, 0.5, 0.3023], ["Ga", "2g", 0, 0, 0.2021], ["Ga", "2g", 0, 0, 0.4011]], "relaxed_in": "r²SCAN", "starting_structure": "a calculated one from the Alexandria database"}, "values": {"sites": {"V": {"Vzz_1e21_V_per_m2": 1.6, "asymmetry": 0.0, "isotope": "51V", "quadrupole_coupling_size_MHz": 2.02, "highest_NQR_line_MHz": 0.432}, "Ni1": {"Vzz_1e21_V_per_m2": 1.11, "asymmetry": 0.0, "isotope": "61Ni", "quadrupole_coupling_size_MHz": 4.35, "highest_NQR_line_MHz": 2.17}, "Ni2": {"Vzz_1e21_V_per_m2": -2.14, "asymmetry": 0.0, "isotope": "61Ni", "quadrupole_coupling_size_MHz": 8.37, "highest_NQR_line_MHz": 4.19}, "Ni3": {"Vzz_1e21_V_per_m2": 0.83, "asymmetry": 0.0, "isotope": "61Ni", "quadrupole_coupling_size_MHz": 3.23, "highest_NQR_line_MHz": 1.62}, "Ga1": {"Vzz_1e21_V_per_m2": -1.31, "asymmetry": 0.0, "Vzz_axis": "along c", "isotope": "69Ga", "quadrupole_coupling_size_MHz": 5.4, "highest_NQR_line_MHz": 2.7}, "Ga2": {"Vzz_1e21_V_per_m2": -0.49, "asymmetry": 0.0, "Vzz_axis": "along c", "isotope": "69Ga", "quadrupole_coupling_size_MHz": 2.04, "highest_NQR_line_MHz": 1.02}}}, "ground_state": {"method": "r²SCAN", "program": "our DFT code", "energy_above_hull_meV_per_atom": 53, "magnetic_order": "ferromagnetic"}, "notes_on_the_results": {"notes": ["By Löwdin's projections, Ga1's p orbital along the axis of Vzz holds 0.93 electrons, and the two across it 0.82 each on average; Ga2's p orbital along the axis of Vzz holds 0.84 electrons, and the two across it 0.82 each on average. These counts move charge from anions to cations, so they compare only between sites with like neighbours, and to about 0.03 electron. In our tests an imbalance of under 0.2 electron followed the gradient poorly.", "The gradient at Ni1, Ni2 and Ni3 is less sure than the known error says. In our repeats of gradients over 0.3 × 10²¹ V/m² that passed our other checks, our DFT code's and VASP's sizes differed by over a quarter at 17 of 48 sites of Ni and 12 of 44 of Ir, against 4% of all others.", "At V, Ni1, Ni2 and Ni3, a coarser mesh of k-points may change the gradient by up to a quarter, or by 0.04 × 10²¹ V/m² where it is small."]}, "run_times": {"this_property": ["Our DFT code, r²SCAN single point with electric field gradients, 2 runs (10 atoms, spin-polarised): 52 s (1,536 k-points) and 87 s (3,528 k-points) on 16 vCPUs (AMD EPYC).", "Our DFT code, r²SCAN single point (10 atoms, 784 k-points, spin-polarised): 43 s on 16 vCPUs (AMD EPYC).", "Together these used 49 vCPU-minutes."]}}